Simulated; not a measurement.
{"material": "amorphous Zr₈₆Sc₁₄ oxide", "family": "amorphous high-κ oxides", "design": {"base": "Zr", "second": "Sc", "second_percent": 14, "third": null, "third_percent": 0, "fourth": null, "fourth_percent": 0, "nitrogen": 0}, "nominal_atomic_percent": {"O": 65.87, "Sc": 4.78, "Zr": 29.35}, "method": "The learned potential PET-MAD-S 1.6 cooled 6 melts of about 99 atoms (starting temperature 3500 to 4000 K) at 77 to 260 K/ps, with its pressure corrected to DFT's, to 45% of their starting temperature, and then to 300 K in a few ps. r²SCAN+rVV10 then relaxed each glass's atoms and volume at 0 K. Springs kept the hot anions from pairing. So fast a quench leaves more disorder than a real glass has, and the composition may really crystallise or unmix. VASP then calculated the cells in r²SCAN+rVV10 at one k-point, without spin. A cell counts as relaxed if no force is over 0.15 eV/Å. A learned potential proposes how the ions follow a strain or a field, and directions in which it slides are pinned. That can leave one cell's modulus a fifth too high. The moduli are Voigt's averages, an upper bound. Neighbours are counted within 1.32 times the cation's usual distance to its three nearest anions, and their means are over the cations. The mean bond length averages each kind of bond's median. The formation energy is from the elements' crystals and molecules, whose runs had their own cutoff and k-meshes, with no correction. The electrons' responses are plain r²SCAN's. The spectrum is of independent electrons on a finer mesh, with the empty bands raised by HSE06's shift. Tauc's line is fitted where α is 30,000 to 200,000 per cm, and no gap is given where it ends well below the cells' lowest transitions. The index is at 633 nm, from ε∞ in a finite field, with that spectrum's dispersion.", "check_against_measurements": {"summary": "Against measurements on dense films and bulk glasses of oxides and oxynitrides, this method's mean error, and its root-mean-square error in a change, were: density 1% low and 5% (45 cases); Young's modulus 18% low and 21% (29 cases); index 1% high and 3% (34 cases); dielectric constant κ 3% low and 37% (76 cases); Tauc gap 13% low and 23% (31 cases, and 1 with no value). Over amorphous materials of all sorts, they were 1% high and 2% for 50 bond lengths, and 1% high and 13% for 53 coordination numbers. No formation energy or thermal conductivity was compared.", "properties": {"density": {"bar": "met", "least_change_taken_as_resolved": "12%"}, "Young's modulus": {"bar": "missed, with an error in a change of 21% (23% among films), against a bar of 11% and 64% for predicting no change", "least_change_taken_as_resolved": "26%"}, "refractive index": {"bar": "missed, with an error in a change of 4.1% among films, against a bar of 3.5% and 19% for predicting no change", "least_change_taken_as_resolved": "7%"}, "dielectric constant κ": {"bar": "missed, with an error in a change of 37% (45% among films), against a bar of 15% and 90% for predicting no change", "least_change_taken_as_resolved": "57%"}, "Tauc gap": {"bar": "missed, with an error in a change of 23%, against a bar of 9% and 39% for predicting no change", "least_change_taken_as_resolved": "26%"}, "mean bond length": {"bar": "missed, with an error in a change of 2.7% among films, against a bar of 2% and 22% for predicting no change", "least_change_taken_as_resolved": "4%"}, "mean coordination number": {"bar": "missed, with an error in a change of 13% (15% among films), against a bar of 10% and 69% for predicting no change", "least_change_taken_as_resolved": "17%"}}}, "known_limit": "In the comparison with measurements, five of nine films with much La or Zr had a calculated κ of 1.6 to 1.8 times the measured one, though two of LaLuO₃ had a third too little. So a rise in κ that comes from adding either may not be real.", "density_g_per_cm3": {"mean": 5.359, "standard_error": 0.074, "cells": 6}, "youngs_modulus_gpa": {"mean": 147.683, "standard_error": 7.655, "cells": 6}, "refractive_index": {"mean": 2.2, "standard_error": 0.021, "cells": 4}, "static_dielectric_constant": {"mean": 23.251, "standard_error": 1.166, "cells": 4}, "tauc_gap_ev": {"mean": 5.076, "standard_error": 0.054, "cells": 4}, "mean_coordination": {"mean": 6.542, "standard_error": 0.092, "cells": 6}, "mean_bond_length_angstrom": {"mean": 2.134, "standard_error": 0.004, "cells": 6}, "formation_energy_ev_per_atom": {"mean": -3.683, "standard_error": 0.011, "cells": 6}, "reuss_lower_bound_on_youngs_modulus_gpa": 132.319, "neighbours": {"O": {"Sc": {"number": 0.439, "median_distance_angstrom": 2.129}, "Zr": {"number": 2.949, "median_distance_angstrom": 2.134}}, "Sc": {"O": {"number": 6.143, "median_distance_angstrom": 2.129}}, "Zr": {"O": {"number": 6.606, "median_distance_angstrom": 2.134}}}, "spectrum": {"note": "Near and below the gap it includes the defect states that so fast a quench leaves.", "photon_energy_ev": [4.1, 4.6, 5.1, 5.6, 6.1, 6.6, 7.1, 7.6, 8.1], "epsilon_2": [0.0, 0.0, 0.034, 0.501, 1.708, 3.56, 5.312, 6.179, 6.257]}, "notes_on_the_results": {"remarks": ["3 of the 6 melts showed Bragg peaks at first, and ended amorphous only when cooled again, faster.", "HSE06's highest filled and lowest empty levels at Γ, which may be a defect's, lie 4.84, 5.17, 5.13, 5.00 eV apart in the cells. It puts the six levels on each side of the gap 1.13 eV further apart, on average, than r²SCAN does.", "Tauc's line is fitted to the cells' mean r²SCAN spectrum of independent electrons, raised by that much, where α is 30,000 to 200,000 cm⁻¹. α first reaches 10,000 cm⁻¹ at 5.30 eV and 100,000 cm⁻¹ at 5.85 eV.", "The cells' own indices are 2.188, 2.200, 2.156, 2.254, and those cells' mean density is 5.401 g/cm³."]}, "run_times": ["melt and quench on the learned potential PET-MAD-S 1.6 (with VASP's single points, to correct its pressure), 6 runs (97 to 102 atoms): 3,798 to 9,732 s each on 4 vCPUs (AMD EPYC, Intel Xeon).", "r²SCAN+rVV10 relaxation in VASP, 6 runs (97 to 102 atoms): 397 to 1,967 s each on 16 vCPUs (AMD EPYC).", "r²SCAN response to a field in VASP, 4 runs (97 to 102 atoms): 1,057 to 2,694 s each on 16 vCPUs (AMD EPYC, Intel Xeon).", "r²SCAN+rVV10 force constants in VASP, 4 runs (97 to 102 atoms): 706 to 767 s each on 16 vCPUs (AMD EPYC, Intel Xeon).", "r²SCAN+rVV10 elastic constants in VASP, 6 runs (97 to 102 atoms): 530 to 1,665 s each on 16 vCPUs (AMD EPYC, Intel Xeon).", "HSE06 levels in VASP, 4 runs (97 to 102 atoms): 190 to 307 s each on 16 vCPUs (AMD EPYC, Intel Xeon).", "r²SCAN optical spectrum in VASP, 4 runs (97 to 102 atoms): 626 to 1,267 s each on 16 vCPUs (AMD EPYC, Intel Xeon)."]}